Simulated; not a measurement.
{"property": "capture of carriers at a defect's level", "host": "β-Ga₂O₃", "formula": "Ga2O3", "space_group": "C2/m", "defect": "S on a site of O next to a vacancy of O", "symbol": "S_O–v_O", "level": "(+2/+1)", "lies_on": "site 1 of O's 3 kinds (3 Ga at a mean 1.91 Å in the crystal) and site 1 of O's 3 kinds (3 Ga at a mean 1.91 Å in the crystal)", "method": "Every value is calculated by DFT, and not measured, in our plane-wave PAW DFT code. Each is under its method's name: the screened hybrid HSE06; DD-r²SCAN, which is r²SCAN with a share of 1/ε∞ = 0.265 of unscreened exact exchange; the middle-range hybrid HISS; or plain r²SCAN, whose gap is too narrow. The cell has 170 sites, on r²SCAN's lattice, with one mean-value k-point and smooth cutoffs centred on 510 eV (HSE06 and HISS) and 540 eV (DD-r²SCAN and r²SCAN). Each charge's start came from a search of many sites, shapes and spins in r²SCAN and HSE06, on an earlier build. HSE06 relaxed those starts. To find two states that a downhill path joins, one charge's structure is then given the other charge and relaxed. Each method relaxed both states at those spins, and followed each along the line through the minima, with closed shells kept unpolarised. Lower electronic states were searched for at both minima's structures, and not at the other points. The points take a looser SCF tolerance than the default, which moved a test's energy by under 0.2 meV. Where the carrier leaves its orbital on the defect, the difference of the two curves is extended as a straight line. Levels have Kumagai and Oba's correction (Phys. Rev. B 89, 195205), and count from that method's own band edges. The ions beyond the cell are added, as a second vibration that a point charge displaces, to the relaxation energies, Huang–Rhys factors, light, barriers and cross-sections. Cross-sections follow Alkauskas, Yan and Van de Walle (Phys. Rev. B 90, 075202), on each method's anharmonic curves. All take HSE06's electron–phonon coupling with the bands within 26 meV of the edge, uncorrected for the cell's charge, and a point charge's Sommerfeld factor at HSE06's harmonic mean mass. That analysis is by our own code. There is no spin–orbit coupling, dispersion term, vibrational entropy or narrowing of the gap by vibrations.", "lab_check": {"result": "This kind missed most of the marks that were set before it was compared with measurements. Only its levels passed. The figures are HSE06's, mostly for Si, Ge and GaN, and no gate oxide or silicon nitride was checked.", "levels": "Passed in HSE06 and DD-r²SCAN, and missed in the other two. 55 of 57 were found, and missed by 0.13 eV on average (10% of the gap), and by up to 0.67. DD-r²SCAN's missed by 0.13, HISS's by 0.18 and r²SCAN's by 0.28. Differences within a host missed by 0.14 eV, which is 90% of their mean size, though those over 0.2 eV had the right sign in 93% of pairs. The only three in oxides (Ga₂O₃ and ZnO) were all about 0.4 eV too shallow (34 to 71% of their depth). HSE06's gaps of GaN and AlN are 8% too narrow, and the other hybrids' 5 to 16% too wide. Oxides' gaps may be further off.", "relaxation_energies": "Missed. 20 were too large by 0.17 eV on average (53% of the measured mean), as an offset and not a factor, and the other hybrids' were larger still. In GaN about 0.07 eV of that comes from how the measured ones are defined. Changes within a host were good to 28%, and those over 0.1 eV had the right sign in 96% of pairs. Ten phonon energies were 37% too low, largely as they leave out the ions beyond the cell.", "light": "Missed. All 16 energies were too low, by 0.45 eV on average (17%; DD-r²SCAN's missed by 12% and HISS's by 11%) and by up to 1.3 in ZnO, though changes over 0.2 eV within a host all had the right sign. Ten widths in GaN were within 11% on average, but their order was unreliable.", "cross_sections": "Missed badly. 30 of 44 got a value. The 16 that release under three times their relaxation energy were off by a median factor of 10, and by up to 10⁵. The other 14 were off by a median factor of about 6,000, and by up to 10¹⁰ or more, nearly all too low, as were all 7 at attractive centres.", "barriers": "Missed. The cross-sections' own had a value for only 11, which missed by 0.02 eV on average, or as much as their size. Of the 16 classical barriers on the curves, 8 were under 0.1 eV, and the rest were 0.12 to 2.3 eV. So a high barrier or a small cross-section here doesn't show that the real capture is slow."}, "known_error": "A random sample, of 69 levels of 25 defects, was repeated in HSE06 in a cell about twice as large, at one k-point. In gaps over 2 eV the levels moved by 0.3% of the gap on average, the relaxation energies by 1.5% of their mean and the barriers by 5% of theirs. In narrower gaps those were 1.3%, 7% and 27%, the last mostly in a few cases. Cross-sections typically moved under twofold, but at worst by over 10⁵ (in Ge). By the later, fuller set of those repeats, about one in nine distances between the minima, and one in seven Huang–Rhys factors, moved by 10% or more. Searching 26 crossings in all coordinates changed their barriers by about 20% of their mean, and lowered 5 by over 0.1 eV. In a small cell, VASP's HSE06 repeated 172 sums of the two relaxation energies to 0.3% of their mean in the wider gaps, and to 0.5% in the narrower. In one more it ended in another electronic state, and was 55% higher. A barrier that rests on an extended curve is rough. Searching 61 defects again, with three times the random moves, found a lower state at 7 of their 183 stable charges (4%).", "definitions": "Q is the mass-weighted distance along the straight line from the higher charge's minimum (x = 0) to the lower's (x = 1). A charge's relaxation energy is its energy at the other's structure above its own minimum. Its phonon energy is from the cell's curvature along Q about that minimum, and its Huang–Rhys factor counts the phonons in its relaxation. A barrier on the curves is the least classical energy at which the two states meet, with the carrier at its band's edge. Tunnelling or a crossing off the line can make a real activation energy far lower, and a repulsive centre's field adds to it. Marcus's is (released − λ)²/4λ, for the mean relaxation energy λ, where the two are within twofold. A capture is inverted if it releases more than the final charge's relaxation energy. Light's energies are vertical ones, between the level and that band's edge. They're given where they lie in the gap and both charges keep the carrier on the defect, and don't show that it glows. A width is at half height, for a Gaussian. It takes one vibration along the line for all those in the cell, and so is narrower than they would give wherever soft and stiff ones both take part. A cross-section is for direct capture by many phonons alone, into one final structure, and is the coefficient over √(3kT/m), with the density-of-states mass. It leaves out capture through excited or hydrogen-like states, other vibrations, Auger capture and light, so a real one can be far larger. The carrier is taken to be in its band, though many oxides trap holes by themselves. A host's atom between the sites, with an empty site beside it, has sometimes just swung aside by about 1 Å, with its bonds whole. A small v is a vacancy.", "notes_with_values_in_HSE06_unless_they_name_another_method": ["In this host HSE06 traps a hole with no defect, about 0.24 eV from its band's edge. So a defect binds one only by as much as its level is deeper than that.", "Some of these results are doubtful; see the notes after them."], "band_gap_eV": {"HSE06": 4.21, "DD-r²SCAN": 5.54, "HISS": 5.39, "r²SCAN": 3.02}, "level_above_valence_band_eV": {"HSE06": 3.27, "DD-r²SCAN": 4.01, "HISS": 4.04, "r²SCAN": 2.3}, "distance_between_the_minima_u½Å": {"HSE06": 7.17, "DD-r²SCAN": 6.95, "HISS": 6.56, "r²SCAN": 7.33}, "longest_move_of_an_atom_Å": {"HSE06": 0.79, "DD-r²SCAN": 0.76, "HISS": 0.71, "r²SCAN": 0.8}, "part_of_each_relaxation_energy_from_ions_beyond_the_cell_eV": 0.3, "states": [{"charge": 2, "net_spin_μB": 0, "structure_in_HSE06": "One S lies 0.63 Å from a 3-fold site of O, with 3 Ga at 2.19 to 2.42 Å and 2 O at 2.80 to 2.83 Å. A 3-fold site of O is empty, 2.51 Å from the S.", "relaxation_energy_eV": {"HSE06": 1.45, "DD-r²SCAN": 1.57, "HISS": 1.62, "r²SCAN": 1.34}, "phonon_energy_meV": {"HSE06": 14, "DD-r²SCAN": 15, "HISS": 15, "r²SCAN": 14}, "Huang_Rhys_factor": {"HSE06": 86.0, "DD-r²SCAN": 90.0, "HISS": 89.0, "r²SCAN": 80.0}}, {"charge": 1, "net_spin_μB": 1, "structure_in_HSE06": "One S lies 0.54 Å from a 3-fold site of O, with 4 Ga at 2.19 to 2.78 Å and 2 O at 2.80 to 2.84 Å. A 3-fold site of O is empty, 2.61 Å from the S.", "relaxation_is_a_rough_one_from_an_extended_curve_in": "HSE06, DD-r²SCAN, HISS and r²SCAN", "relaxation_energy_eV": {"HSE06": 1.84, "DD-r²SCAN": 1.85, "HISS": 1.74, "r²SCAN": 1.71}, "phonon_energy_meV": {"HSE06": 21, "DD-r²SCAN": 22, "HISS": 23, "r²SCAN": 20}, "Huang_Rhys_factor": {"HSE06": 77.0, "DD-r²SCAN": 74.0, "HISS": 67.0, "r²SCAN": 73.0}}], "electron_capture": {"reaction": "S_O–v_O(+2) + e⁻ → S_O–v_O(+1)", "centre": "attractive", "energy_released_eV": {"HSE06": 0.94, "DD-r²SCAN": 1.53, "HISS": 1.35, "r²SCAN": 0.72}, "barrier_rests_on_an_extended_curve_in": "HSE06, DD-r²SCAN, HISS and r²SCAN", "barrier_on_the_curves_eV": {"DD-r²SCAN": 0.02, "HISS": 0.03}, "Marcus's_barrier_eV": {"HSE06": 0.08, "DD-r²SCAN": 0.0, "HISS": 0.02, "r²SCAN": 0.1}, "absorbed_light_that_frees_the_carrier_eV": {"HSE06": 2.39, "DD-r²SCAN": 3.1, "HISS": 2.97, "r²SCAN": 2.06}, "doubts_on_the_cross_section": "A value over 1.6e-13 cm² passes what s-wave scattering allows at 300 K, so it only shows that the capture is very fast.", "direct_multiphonon_cross_section_at_300_K_cm²": {"HSE06": 1.7e-13, "DD-r²SCAN": 5.9e-12, "HISS": 3.8e-12, "r²SCAN": 4.7e-14}, "its_range_among_the_hybrids_in_decades": 1.5, "in_HSE06": {"coupling_eV_per_u½Å": 0.13, "coupling_taken_at": "S_O–v_O(+1)", "Sommerfeld_factor_at_300_K": 15.0, "coefficient_at_300_K_cm³_per_s": 3.7e-06, "cross_section_cm²": {"150 K": 2.9e-14, "450 K": 2.8e-13}, "its_activation_energy_near_300_K_eV": 0.04}}, "hole_capture": {"reaction": "S_O–v_O(+1) + h⁺ → S_O–v_O(+2)", "centre": "repulsive", "energy_released_eV": {"HSE06": 3.27, "DD-r²SCAN": 4.01, "HISS": 4.04, "r²SCAN": 2.3}, "Marcus's_barrier_eV": {"HSE06": 0.4, "DD-r²SCAN": 0.77, "HISS": 0.83, "r²SCAN": 0.1}, "emitted_light_eV": {"HSE06": 1.82, "DD-r²SCAN": 2.44, "HISS": 2.42, "r²SCAN": 0.97}, "its_width_at_0_K_eV": {"HSE06": 0.47, "DD-r²SCAN": 0.48, "HISS": 0.5, "r²SCAN": 0.45}, "doubts_on_the_cross_section": "A point charge overstates the repulsion of so heavy or weakly screened a carrier.", "direct_multiphonon_cross_section_at_300_K_cm²": {"HSE06": "under 1e-24", "DD-r²SCAN": "under 1e-24", "HISS": "under 1e-24", "r²SCAN": 2.3e-23}, "in_HSE06": {"coupling_eV_per_u½Å": 0.016, "coupling_taken_at": "S_O–v_O(+1)", "Sommerfeld_factor_at_300_K": 1.4e-05}}, "agreement_between_methods": {"the_level_lies": {"in the gap's upper half": "HSE06, DD-r²SCAN, HISS and r²SCAN"}, "the_lower_barrier_on_the_curves_is": {"the electron's": "HSE06, DD-r²SCAN, HISS and r²SCAN"}, "the_electron's_capture_is": {"not inverted": "HSE06, DD-r²SCAN, HISS and r²SCAN"}, "the_hole's_capture_is": {"inverted": "HSE06, DD-r²SCAN, HISS and r²SCAN"}, "range_of_λ_among_the_hybrids_as_percent_of_its_mean": 4}, "atoms_in_HSE06": {"orbital_that_takes_the_carrier": "By Löwdin's projections at x = 0.57 and one k-point, which can make like atoms differ, it has 28% on Ga6 (mostly p), 11% on Ga2 (mostly p) and 8% on Ga3 (mostly p), and 9% on the half of the atoms that is furthest from the defect.", "bonds_and_near_distances_that_change_most_Å_from_+2_to_+1": ["Ga2–Ga6 4.229 → 3.432", "Ga6–Ga3 4.254 → 3.546", "Ga6–S1 3.168 → 2.783", "Ga6–O2 1.779 → 1.895", "Ga2–Ga3 3.422 → 3.328", "O3–Ga6 1.777 → 1.859", "Ga6–O4 1.771 → 1.849", "O5–Ga8 2.078 → 2.011", "O1–Ga7 2.264 → 2.197"], "shortest_distances_between_a_vacancy's_neighbours_Å": ["Ga–Ga 3.42 → 3.33 (3.04 in the perfect crystal)", "Ga–Ga 4.23 → 3.43 (3.30 in the perfect crystal)", "Ga–Ga 4.25 → 3.55 (3.30 in the perfect crystal)"], "columns": "atom | place at x = 0, in Å from the defect's middle | move to x = 1, in Å | moments at x = 0 and 1, in μB | Bader charges likewise", "nearest_atoms": ["S1 | 0.91 0.68 -0.54 | 0.08 0.07 -0.01 | 0.00 0.08 | -1.04 -1.03", "Ga1 | 2.03 0.83 1.33 | 0.02 0.01 0.03 | 0.00 0.01 | 1.84 1.85", "Ga2 | -1.31 -2.37 1.91 | 0.02 0.05 -0.11 | 0.00 0.11 | 2.01 1.93", "Ga3 | -1.35 1.05 1.95 | 0.01 -0.04 -0.06 | 0.00 0.06 | 2.01 1.97", "Ga4 | 1.90 -0.82 -1.96 | -0.02 0.01 -0.03 | 0.00 0.01 | 1.96 1.96", "Ga5 | 1.83 2.41 -1.95 | 0.02 0.03 -0.01 | 0.00 0.02 | 1.97 1.96", "Ga6 | -1.60 -0.66 -1.94 | 0.30 -0.04 0.72 | 0.00 0.35 | 1.93 1.44", "O1 | 0.57 -2.11 2.30 | 0.02 -0.02 0.01 | 0.00 0.02 | -1.34 -1.34", "O2 | -0.03 -0.75 -2.76 | -0.04 -0.01 0.10 | 0.00 0.02 | -1.33 -1.34", "O3 | -2.36 -2.18 -1.44 | 0.01 -0.01 -0.08 | 0.00 0.07 | -1.31 -1.32", "O4 | -2.38 0.85 -1.44 | 0.05 -0.04 -0.06 | 0.00 0.04 | -1.31 -1.32", "Ga7 | 0.48 -3.76 3.85 | -0.01 0.02 -0.04 | 0.00 0.00 | 2.04 2.04", "O5 | -4.07 -0.68 -3.21 | -0.05 0.00 -0.04 | 0.00 0.00 | -1.35 -1.34", "Ga8 | -6.03 -0.67 -3.90 | 0.02 0.00 -0.02 | 0.00 0.00 | 2.05 2.05"]}, "curves_in_HSE06": {"columns": "x | Q in u½Å | the cell's energy in eV above its own minimum, of S_O–v_O(+2) | of S_O–v_O(+1). Brackets mark a point that the curve leaves out, as one charge's electrons are changing their state there or before it, and a dash one that wasn't obtained.", "points": ["-1.03 | -7.40 | 2.659 | (3.629)", "-0.82 | -5.89 | 1.451 | (2.431)", "-0.60 | -4.30 | 0.658 | (1.643)", "-0.37 | -2.63 | 0.207 | (1.187)", "0.00 | 0.00 | 0.000 | (0.911)", "0.14 | 1.03 | 0.022 | (0.846)", "0.29 | 2.05 | 0.083 | (0.743)", "0.43 | 3.07 | 0.181 | (0.583)", "0.57 | 4.10 | 0.322 | 0.386", "0.71 | 5.12 | 0.520 | 0.194", "0.86 | 6.15 | 0.790 | 0.053", "1.00 | 7.17 | 1.151 | 0.000", "1.24 | 8.86 | 1.967 | 0.167", "1.44 | 10.35 | 2.920 | 0.604", "1.93 | 13.86 | 5.790 | 2.563"]}, "host_crystal": {"primitive_cell_Å": ["0.0000 3.0398 0.0000", "-1.3888 0.0000 5.6410", "6.1283 -1.5199 0.0022"], "supercell_matrix": [[-2, -2, -1], [-4, 1, 0], [1, -1, -2]], "nearest_image_Å": 12.6, "means_over_directions_in_r²SCAN": {"optical_permittivity": 3.78, "static_permittivity": 11.0, "mean_longitudinal_optical_phonon_meV": 80}, "masses_of_one_band_and_valley_in_HSE06": {"electron": {"density_of_states": 0.27, "harmonic_mean": 0.27}, "hole": {"density_of_states": 3.7, "harmonic_mean": 3.6}}}, "notes_on_the_results": {"notes_with_values_in_HSE06_unless_they_name_another_method": ["This S_O–v_O(+2) lies 0.33 eV above the lowest that was found at that charge, which lies on site 1 of O's 3 kinds (3 Ga at a mean 1.91 Å in the crystal) and site 2 of O's 3 kinds (4 Ga at a mean 2.01 Å in the crystal). The level between the two charges' lowest states, which needs a change of site, is at 3.60 eV from the valence band's edge.", "S_O–v_O(+1) is never the lowest charge (a negative U), by at least 0.59 eV: +2 and 0 are equal at 3.01 eV from the valence band's edge, though their lowest states and its own aren't all on one kind of site.", "In HSE06, DD-r²SCAN, HISS and r²SCAN an atom moves by over 0.6 Å, so one straight vibration describes the change only roughly."]}, "run_times": ["HSE06 relaxation and search for lower electronic states in our DFT code, 4 runs (169 atoms): 22 to 34 s each on one H100.", "HSE06 in our DFT code: both charges' relaxations, the points of both curves, and the searches for lower electronic states (169 atoms): 229 s on one H100.", "HSE06 relaxation of the perfect supercell, and band edges in the primitive cell, in our DFT code (170 atoms): 19 s on one H200.", "HSE06 electron–phonon couplings with the band edges in our DFT code (169 atoms): 126 s on one H100.", "DD-r²SCAN in our DFT code: both charges' relaxations, the points of both curves, and the searches for lower electronic states (169 atoms): 267 s on one H100.", "DD-r²SCAN relaxation of the perfect supercell, and band edges in the primitive cell, in our DFT code (170 atoms): 17 s on one H200.", "HISS in our DFT code: both charges' relaxations, the points of both curves, and the searches for lower electronic states (169 atoms): 250 s on one H100.", "HISS relaxation of the perfect supercell, and band edges in the primitive cell, in our DFT code (170 atoms): 51 s on one H200.", "r²SCAN in our DFT code: both charges' relaxations, the points of both curves, and the searches for lower electronic states (169 atoms): 1,176 s on 32 vCPUs (AMD EPYC 9755).", "r²SCAN relaxation of the perfect supercell, and band edges in the primitive cell, in our DFT code (170 atoms): 20 s on 32 vCPUs (AMD EPYC)."]}